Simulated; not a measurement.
{"formula": "BaAgCuBr5", "space_group": "C2/c", "property": "magnetic ground state among collinear orders", "method": {"name": "r²SCAN+U+rVV10 (U = 3 eV on Cu)", "program": "dft", "known_error": "It can choose the wrong order, or give one to a crystal that really has none, and on three antiferromagnets of divalent Cu in our tests, r²SCAN with a U made the strongest coupling 1.3 to 1.9 times the measured one. Its competing phases and elements may have used any of our builds. Put on one zero, their energies agreed within 0.13 meV per atom in nine of ten, but about one magnetic run in fifty ended in another state."}, "notes": ["The moments are spins alone, and a site's is that within a sphere whose radius is about 0.4 of its atom's shortest bond.", "A label such as Br3 counts that element's sites, in the structure's order."], "caution": "Some of these results are doubtful; see the notes after them.", "values": {"magnetic_order": "antiferromagnetic", "kind_of_order_is_decided_in_this_method": false, "net_moment_μB_per_formula_unit": 0.0, "site_moments_μB": {"Cu": [0.19, -0.19], "Br3": [0.03, -0.03]}, "list_of_orders": [{"order": "the ground state's order (spins opposed in none of the Cu–Cu pairs at 5.56 Å and all at 6.24 Å)", "energy_meV_per_magnetic_atom": -5.9}, {"order": "spins opposed in all of the Cu–Cu pairs at 5.56 Å and all at 6.24 Å", "energy_meV_per_magnetic_atom": -3.8}, {"order": "spins opposed in half of the Cu–Cu pairs at 5.56 Å and all at 6.24 Å", "energy_meV_per_magnetic_atom": -3.1}, {"order": "spins opposed in none of the Cu–Cu pairs at 5.56 Å and half at 6.24 Å", "energy_meV_per_magnetic_atom": -2.0}, {"order": "parallel spins", "energy_meV_per_magnetic_atom": 0}]}, "structure": {"cell": {"a": 8.589, "b": 12.796, "c": 9.336, "beta": 111.17}, "sites": [["Ag", "4a", 0, 0, 0], ["Ba", "4e", 0, 0.3402, 0.25], ["Cu", "4e", 0, 0.6615, 0.25], ["Br", "4e", 0, 0.0842, 0.25], ["Br", "8f", 0.1015, 0.2218, 0.6011], ["Br", "8f", 0.1757, 0.4498, 0.9534]], "relaxed_in": "r²SCAN+U+rVV10 (U = 3 eV on Cu)", "starting_structure": "a calculated one from the Alexandria database"}, "ground_state": {"method": "r²SCAN+U+rVV10", "program": "dft", "energy_above_hull_meV_per_atom": 60}, "notes_on_the_results": {"notes": ["By their coarse meshes of k-points, the list's energies can be several meV off.", "The magnetic order is undecided, since the lowest states are too close to rank with confidence. One of them has a net moment of 0.5 μB per formula unit, and the values are for another. Spins are parallel out to 5.56 Å, and opposed in all of the Cu–Cu pairs at 6.24 Å and in all at 7.71 Å. The spins form alternating (1 0 −1) layers, 3.7 Å apart.", "This is the lowest state found from nine collinear starts. The list's distances and energies, per Cu, are from rougher runs with fewer k-points, on the structure relaxed from parallel spins. With the full k-points, and relaxed only where that promised a gain, this state lies 3.7 meV per Cu below parallel spins. Relaxing this order promised next to no gain, so its structure is the one to which the parallel start relaxed. The list leaves out further states, from −0.8 up.", "The crystal comes out as a metal with its U, which suits insulators: a U favours moments, and an order of charges or orbitals that would open a gap can be missed."]}}